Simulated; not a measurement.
{"formula": "SrCa2Se3", "space_group": "P-3m1", "property": "Bader charges", "method": {"name": "r²SCAN+rVV10, with Bader's analysis of the density", "program": "our DFT code", "known_error": "In our tests on over 100 crystals, our DFT code's and VASP's mean charges of an element differed by 0.01 e in the median, and by about 0.3 e at most, in perchlorates, where our DFT code's match a calculation with all the electrons."}, "notes": ["A Bader charge is not an oxidation state: in a salt it's usually smaller, and in an alloy it also counts how the atoms share the space.", "Our own script averages the atoms' charges, and gives any maximum of the density on a bond between two like atoms of a non-metal or metalloid to those atoms.", "The remaining notes are on the crystal's structure and ground state.", "The gap in r²SCAN+rVV10 is typically 20 to 30% too narrow, by our tests."], "values": {"mean_charges_e": {"Sr": 1.49, "Ca": 1.51, "Se": -1.5}, "mean_basin_volumes_Å3": {"Sr": 19.0, "Ca": 14.0, "Se": 38.9}}, "structure": {"cell": {"a": 4.255, "c": 10.437}, "sites": [["Sr", "1a", 0, 0, 0], ["Ca", "2d", "1/3", "2/3", 0.3388], ["Se", "1b", 0, 0, 0.5], ["Se", "2d", "1/3", "2/3", 0.8217]], "relaxed_in": "r²SCAN+rVV10", "starting_structure": "a calculated one from the Open Quantum Materials Database"}, "ground_state": {"method": "r²SCAN+rVV10", "program": "our DFT code", "energy_above_hull_meV_per_atom": 9, "magnetic_order": "none"}, "run_times": {"this_property": ["Our DFT code, r²SCAN+rVV10 single point with Bader charges (6 atoms, 243 k-points): 10 s on 4 vCPUs (AMD EPYC)."]}}